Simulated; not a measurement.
{"formula": "KCuPdF6", "space_group": "P2", "property": "relaxed structure and formation energy", "method": {"name": "r²SCAN", "program": "dft", "known_error": "On oxides and halides in our tests, it missed measured formation enthalpies by 0.07 eV per atom and volumes by 1% on average. Its competing phases and elements may have used any of our builds. Put on one zero, their energies agreed within 0.13 meV per atom in nine of ten, but about one magnetic run in fifty ended in another state."}, "notes": ["A learned potential took the relaxation's first steps, and DFT finished it. No distortion of lower symmetry was looked for, except any that an order of spins or orbitals brings, so the crystal may be unstable against one.", "The hull is built from a list of measured and predicted phases of these elements, in the same method. Most of those were relaxed by a learned potential and then loosely by DFT, which in a few left the potential's cell as it was.", "In our tests the cohesive energies of 22 transition metals missed by 0.4 eV per atom on average, and a compound carries its elements' errors in proportion.", "A label such as K1 counts that element's sites, in the structure's order.", "The formation energy is relative to bcc K, fcc Cu, fcc Pd (ferromagnetic in r²SCAN, unlike the real metal; the moments lower that metal by about 10 meV per Pd atom) and F₂ molecules.", "Our list of phases has no other structure of this formula, so none was compared.", "Its gap is called direct or indirect in the zone of the magnetic cell, which is twice as large as the crystal's primitive cell and folds its bands.", "r²SCAN can choose the wrong magnetic order, or give one to a crystal that really has none."], "caution": "Some of these results are doubtful; see the notes after them.", "values": {"formation_energy_eV_per_atom": -1.95, "energy_above_hull_meV_per_atom": 64, "cohesive_energy_eV_per_atom": 3.52, "band_gap_eV": 0.16, "gap_is_direct": true, "least_direct_gap_eV": 0.16, "density_g_per_cm3": 3.71, "volume_Å3_per_atom": 16.07, "magnetic_order": "antiferromagnetic", "kind_of_order_is_decided_in_this_method": true, "net_moment_μB_per_formula_unit": 0.0, "dimensions_of_bonding": 3, "is_polar": true, "nearest_neighbours_Å": {"Cu–F": 1.89, "Pd–F": 1.94, "K–F": 2.55}, "neighbours": {"K1": "6 F (2 at 2.55, 2 at 2.66 and 2 at 2.71 Å) [KF₆ octahedron, angles 78 to 103°]", "K2": "6 F (2 at 2.59, 2 at 2.64 and 2 at 2.79 Å) [KF₆ octahedron, angles 80 to 102°]", "Cu1": "6 F (2 at 1.89, 2 at 2.08 and 2 at 2.15 Å) [CuF₆ octahedron, uneven bonds, angles 78 to 97°]", "Cu2": "6 F (2 at 1.90, 2 at 1.95 and 2 at 2.26 Å) [CuF₆ octahedron, uneven bonds, angles 80 to 98°]", "Pd1 and Pd2": "6 F at 1.94 to 2.19 Å", "F1, F2 and F3": "1 Pd at 1.94 to 1.98 Å, 1 Cu at 2.08 to 2.26 Å (Pd–F–Cu 97 to 100°) and 1 K at 2.55 to 2.71 Å", "F4, F5 and F6": "1 Cu at 1.89 to 1.95 Å, 1 Pd at 2.08 to 2.19 Å (Cu–F–Pd 101 to 102°) and 1 K at 2.59 to 2.79 Å"}, "shortest_distances_of_other_pairs_Å": {"Cu–Pd": 3.09}, "lowest_mixture_of_other_formulas": [{"formula": "K2PdF6", "space_group": "P-3m1", "share_of_atoms": 0.5, "formation_energy_eV_per_atom": -2.335, "structure_is_from": "the Materials Project"}, {"formula": "CuF2", "space_group": "P2_1/c", "share_of_atoms": 0.333, "formation_energy_eV_per_atom": -1.833, "structure_is_from": "the Materials Project"}, {"formula": "PdF2", "space_group": "Pa-3", "share_of_atoms": 0.167, "formation_energy_eV_per_atom": -1.412, "structure_is_from": "the Materials Project"}], "energy_above_that_mixture_meV_per_atom": 64}, "structure": {"cell": {"a": 5.445, "b": 9.349, "c": 5.681, "beta": 90.56}, "sites": [["K", "1a", 0, 0, 0], ["K", "1c", 0.5, 0.4782, 0], ["Cu", "1b", 0, 0.6594, 0.5], ["Cu", "1d", 0.5, 0.1564, 0.5], ["Pd", "1b", 0, 0.3289, 0.5], ["Pd", "1d", 0.5, 0.8236, 0.5], ["F", "2e", 0.1283, 0.487, 0.6973], ["F", "2e", 0.1474, 0.1832, 0.7006], ["F", "2e", 0.2094, 0.8153, 0.6938], ["F", "2e", 0.288, 0.6693, 0.3168], ["F", "2e", 0.3445, 0.2981, 0.3107], ["F", "2e", 0.3627, 0.9992, 0.3169]], "relaxed_in": "r²SCAN", "before_relaxation": {"source": "a calculated one from the Alexandria database", "space_group": "P312", "cell": {"a": 5.606, "c": 5.421}, "sites": [["K", "1a", 0, 0, 0], ["Cu", "1d", "1/3", "2/3", 0.5], ["Pd", "1f", "2/3", "1/3", 0.5], ["F", "6l", 0.3731, 0.0016, 0.693]]}}, "notes_on_the_results": {"notes": ["The crystal's relaxation began in space group P312 with 9 atoms in the primitive cell, and didn't keep that symmetry.", "Through its 6 F, each Cu shares edges with 3 Pd. Through its 6 F, each Pd shares edges with 3 Cu. That count leaves out K.", "The PdF₂ in the mixture lies 2 meV per atom below its usual form, which is in space group P4_2/mnm (COD 2310524).", "Without a U, the gap in r²SCAN of a compound with moments on an open d shell can be several times too narrow."]}, "run_times": {"relaxation_and_ground_state": ["The learned potential PET-MAD, first guess at the structure, which DFT may not use (9 atoms): 13 s on 4 vCPUs (AMD EPYC).", "r²SCAN single point, 8 runs (spin-polarised): from 44 s (9 atoms, 96 k-points, light settings) to 86 s (9 atoms, 150 k-points, light settings) on 4 vCPUs (Intel Xeon), summing to 8.7 min.", "r²SCAN relaxation (9 atoms, 150 k-points, 7 steps): 46 s on 4 vCPUs (Intel Xeon).", "r²SCAN relaxation, 5 runs (spin-polarised): from 25 s (9 atoms, 7×7×7 k-mesh, 9 steps) to 2.2 min (36 atoms, 32 k-points, 11 steps) on 16 vCPUs (Intel Xeon), summing to 5.2 min.", "r²SCAN single point, 12 runs: from 9 s (9 atoms, 96 k-points, light settings) to 60 s (9 atoms, 384 k-points, spin-polarised) on 4 vCPUs (Intel Xeon), summing to 7.3 min.", "r²SCAN single point, 8 runs: from 14 s (18 atoms, 196 k-points, spin-polarised) to 2.8 min (36 atoms, 96 k-points, spin-polarised) on 16 vCPUs (Intel Xeon), summing to 6.4 min.", "r²SCAN single point with band energies, 2 runs (36 atoms, 96 k-points, spin-polarised): 2.4 min (bands at 18 k-points) and 3.7 min (bands at 91 k-points) on 16 vCPUs (Intel Xeon).", "Together these used 5.9 vCPU-hours."]}}